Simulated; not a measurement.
{"material": "amorphous AlGaO₃ on InGaAs₂", "family": "amorphous insulators on silicon, germanium and other cubic channels", "design": {"channel": "InGaAs2", "host": "Ga", "guest": "Al", "share": 0.5, "nitrogen": 0}, "what": "one periodic stack of amorphous AlGaO₃ and InGaAs₂(001), with two interfaces", "formula": "Al34Ga58In24As40O114", "method": "A stack is periodic, with two abrupt interfaces on InGaAs₂(001), and has no native oxide, interlayer, hydrogen or fixed charge. Both of the channel's faces end in Ga and In. The insulator has just enough extra anions to take the electrons of the faces' cut bonds. The channel is an unstrained, ordered cell of eight atoms, and not a random alloy. The insulator was melted and quenched between the faces by the learned potential PET-MAD, with every mass set to 25 u, under restraints that keep the channel whole, its back bonds free of anions, the anions apart and the film unpolarised. Then r²SCAN relaxed it for up to about eight steps at one k-point, with the channel's inner planes held, and lined up the two sides by the potentials at their atoms. The insulator's edges are medians over 6 cells of the glass alone, which PET-MAD quenched and r²SCAN relaxed. They are from PBE0 with 1/ε∞ of exact exchange, in one snapshot of PET-MAD's zero-point and 300 K vibrations. The channel's edges are HSE06's at r²SCAN's lattice, with the valence edge raised as spin–orbit coupling raises r²SCAN's. The code is our DFT code, but for the channel's lattice and spin–orbit shift and the glass's ε∞, which are VASP's.", "check_against_measurements": {"summary": "This method failed its check, against internal photoemission from one group on 12 channels and photoemission from seven groups on silicon. Between channels, a change in the insulator's conduction edge over the channel's valence edge was 0.68 eV off (root mean square), where 0.5 was allowed and predicting no change gives 0.70. A change of insulator was 0.69 eV off for electrons, against 0.64, and 0.87 for holes, against 0.92. Without silica, both were about twice as far off as predicting no change. Against internal photoemission, the conduction edges of insulators other than silica lay 0.5 eV too low on silicon, on average, and 0.5 eV too high on germanium. Barriers for holes were 0.7 eV too high on average, and Al₂O₃'s and HfO₂'s on silicon 0.9 to 2.3 eV too high. Nine of the alloy channels weren't compared, SiGe among them. The channel's gap, which the barrier for electrons subtracts, is unchecked, as are the density, the permittivity and the bonds.", "properties": {}}, "caveats": ["The potential feels no long-range field, and it sets where the ions near the interface end up, and so the interface's dipole. Melting eight pairs again in r²SCAN moved their mean barriers by up to 0.7 eV, and the standard errors leave that out.", "A stack has a gap if r²SCAN gives it over 0.3 eV at its one k-point. The others are averaged in, and the mean is unsound if they are the majority.", "By our own rule, a cell is partly crystallised if its cations' strongest Bragg peak is over half a perfect crystal's. Glassy ones have 0.15 to 0.4 of it, and some lie between.", "The hybrid's gaps of these glasses can miss those of real films by about 2 eV either way. Silica's is 9.9 eV against a measured 8.9 (Afanas'ev and Stesmans, 2000)."], "against_photoemission": "This very pair wasn't compared. In the check's Al₂O₃ on InGaAs₂, the insulator's conduction edge over the channel's valence edge is 0.27 eV below one group's measured value, and the barrier for holes is 1.33 eV above what follows from that group's gap of the insulator. This design may miss by another amount.", "this_stack": {"electron_barrier_ev": 1.102, "hole_barrier_ev": 4.205, "r2scan_gap_at_one_k_point_ev": 1.262}, "mean_of_all_stacks": {"electron_barrier_ev": 1.327, "hole_barrier_ev": 3.98, "percent_with_a_gap": 100.0}, "partly_crystallised": false, "strongest_bragg_peak_of_the_cations": 0.192, "mean_atom_of_the_channel_faces": {"bonds_to_insulator_anions": 2.438, "bonds_to_insulator_cations": 0.062, "bonds_along_the_face": 0.0, "share_with_under_four_bonds": 0.0}, "largest_force_left_ev_angstrom": 0.086, "quench_ps": 14.7, "structure_from_learned_potential": {"lattice_angstrom": [[11.782, 0.0, 0.0], [0.0, 11.782, 0.0], [0.0, 0.0, 31.835]], "sites_fractional": [["Ga", 0.0208, 0.9788, 0.4689], ["In", 0.2944, 0.2642, 0.4736], ["Ga", 0.0423, 0.5214, 0.4592], ["In", 0.2862, 0.7571, 0.4548], ["Ga", 0.5094, 0.9912, 0.4602], ["In", 0.7223, 0.218, 0.4675], ["Ga", 0.4889, 0.4976, 0.4489], ["In", 0.7884, 0.7901, 0.4824], ["As", 0.1316, 0.3646, 0.4203], ["As", 0.3927, 0.1287, 0.4185], ["As", 0.1257, 0.8716, 0.4157], ["As", 0.3922, 0.6284, 0.4038], ["As", 0.6181, 0.3633, 0.4148], ["As", 0.8941, 0.124, 0.4239], ["As", 0.6326, 0.8641, 0.4199], ["As", 0.89, 0.6364, 0.4226], ["Ga", 0.999, 0.2517, 0.3735], ["In", 0.2531, 0.0063, 0.3713], ["Ga", 0.001, 0.7487, 0.3713], ["In", 0.2438, 0.4938, 0.3686], ["Ga", 0.4997, 0.2498, 0.3685], ["In", 0.7572, 0.004, 0.3734], ["Ga", 0.515, 0.76, 0.3675], ["In", 0.7579, 0.5058, 0.3732], ["As", 0.1151, 0.125, 0.3238], ["As", 0.385, 0.375, 0.3238], ["As", 0.1151, 0.625, 0.3238], ["As", 0.385, 0.875, 0.3238], ["As", 0.6151, 0.125, 0.3238], ["As", 0.885, 0.375, 0.3238], ["As", 0.6151, 0.625, 0.3238], ["As", 0.885, 0.875, 0.3238], ["Ga", 0.0, 0.0, 0.2776], ["In", 0.25, 0.25, 0.2776], ["Ga", 0.0, 0.5, 0.2776], ["In", 0.25, 0.75, 0.2776], ["Ga", 0.5, 0.0, 0.2776], ["In", 0.75, 0.25, 0.2776], ["Ga", 0.5, 0.5, 0.2776], ["In", 0.75, 0.75, 0.2776], ["As", 0.1151, 0.375, 0.2313], ["As", 0.385, 0.125, 0.2313], ["As", 0.1151, 0.875, 0.2313], ["As", 0.385, 0.625, 0.2313], ["As", 0.6151, 0.375, 0.2313], ["As", 0.885, 0.125, 0.2313], ["As", 0.6151, 0.875, 0.2313], ["As", 0.885, 0.625, 0.2313], ["Ga", 0.0, 0.25, 0.185], ["In", 0.25, 0.0, 0.185], ["Ga", 0.0, 0.75, 0.185], ["In", 0.25, 0.5, 0.185], ["Ga", 0.5, 0.25, 0.185], ["In", 0.75, 0.0, 0.185], ["Ga", 0.5, 0.75, 0.185], ["In", 0.75, 0.5, 0.185], ["As", 0.1151, 0.125, 0.1388], ["As", 0.385, 0.375, 0.1388], ["As", 0.1151, 0.625, 0.1388], ["As", 0.385, 0.875, 0.1388], ["As", 0.6151, 0.125, 0.1388], ["As", 0.885, 0.375, 0.1388], ["As", 0.6151, 0.625, 0.1388], ["As", 0.885, 0.875, 0.1388], ["Ga", 0.998, 0.001, 0.091], ["In", 0.2441, 0.2574, 0.0928], ["Ga", 0.9987, 0.5028, 0.0929], ["In", 0.2454, 0.7534, 0.0904], ["Ga", 0.5066, 0.9956, 0.0946], ["In", 0.744, 0.2581, 0.093], ["Ga", 0.5027, 0.5008, 0.0919], ["In", 0.7551, 0.7465, 0.0901], ["As", 0.1245, 0.3967, 0.0448], ["As", 0.3666, 0.1019, 0.056], ["As", 0.1026, 0.8716, 0.0421], ["As", 0.3874, 0.6325, 0.0433], ["As", 0.5942, 0.3614, 0.0478], ["As", 0.8868, 0.1389, 0.0462], ["As", 0.6301, 0.8888, 0.0432], ["As", 0.8756, 0.6046, 0.0431], ["Ga", 0.9935, 0.2807, 0.0037], ["In", 0.2575, 0.9808, 0.998], ["Ga", 0.0002, 0.7224, 1.0], ["In", 0.2497, 0.5267, 0.9894], ["Ga", 0.4537, 0.1887, 0.9968], ["In", 0.7393, 0.0473, 0.9951], ["Ga", 0.4902, 0.7828, 0.0025], ["In", 0.7346, 0.4591, 0.9974], ["Ga", 0.5752, 0.0106, 0.6404], ["O", 0.0062, 0.3567, 0.8781], ["Al", 0.1867, 0.6421, 0.6731], ["Ga", 0.2466, 0.2626, 0.9505], ["Al", 0.4181, 0.6766, 0.7247], ["O", 0.2682, 0.2059, 0.8954], ["O", 0.6146, 0.0766, 0.4928], ["O", 0.224, 0.8108, 0.5573], ["Ga", 0.1863, 0.0769, 0.7245], ["Ga", 0.936, 0.2203, 0.7546], ["Ga", 0.9594, 0.6855, 0.6165], ["O", 0.2686, 0.527, 0.6519], ["Ga", 0.6908, 0.5202, 0.512], ["Al", 0.9246, 0.0917, 0.6811], ["O", 0.908, 0.1833, 0.6369], ["O", 0.8914, 0.9578, 0.6577], ["O", 0.6762, 0.6186, 0.649], ["O", 0.568, 0.2847, 0.5747], ["O", 0.9236, 0.5551, 0.9141], ["O", 0.8647, 0.9247, 0.8767], ["O", 0.2198, 0.5394, 0.5567], ["O", 0.7248, 0.3731, 0.5043], ["O", 0.6359, 0.3737, 0.8185], ["Ga", 0.5004, 0.6655, 0.5375], ["O", 0.4727, 0.9609, 0.8081], ["O", 0.452, 0.5251, 0.5594], ["O", 0.8813, 0.3593, 0.9724], ["Al", 0.3366, 0.5196, 0.5236], ["Al", 0.0802, 0.6118, 0.7581], ["O", 0.9138, 0.6883, 0.6736], ["O", 0.4871, 0.7715, 0.6907], ["O", 0.3361, 0.1219, 0.962], ["O", 0.4196, 0.158, 0.8337], ["Ga", 0.7807, 0.0592, 0.8817], ["Al", 0.0929, 0.0674, 0.5573], ["O", 0.4082, 0.7495, 0.7728], ["O", 0.284, 0.7269, 0.7027], ["Al", 0.8235, 0.6559, 0.9254], ["O", 0.2433, 0.7859, 0.8269], ["Ga", 0.6592, 0.4739, 0.6748], ["O", 0.9998, 0.1872, 0.5522], ["Al", 0.1481, 0.698, 0.9169], ["Al", 0.0508, 0.3311, 0.5465], ["O", 0.4495, 0.1439, 0.7426], ["O", 0.6093, 0.37, 0.9508], ["O", 0.439, 0.9884, 0.6686], ["Al", 0.2999, 0.0592, 0.9064], ["O", 0.9586, 0.9875, 0.953], ["Al", 0.4952, 0.815, 0.8129], ["O", 0.6405, 0.8671, 0.6321], ["O", 0.4454, 0.3593, 0.885], ["O", 0.1256, 0.0297, 0.5067], ["Ga", 0.9215, 0.5446, 0.7013], ["Al", 0.4238, 0.1556, 0.6832], ["O", 0.3839, 0.873, 0.9763], ["O", 0.9475, 0.4077, 0.6793], ["O", 0.1878, 0.3028, 0.5265], ["O", 0.8575, 0.8005, 0.8011], ["O", 0.1879, 0.9916, 0.9356], ["O", 0.1994, 0.4143, 0.9385], ["O", 0.5873, 0.5573, 0.8778], ["Ga", 0.8938, 0.4071, 0.9163], ["O", 0.0386, 0.133, 0.7159], ["O", 0.8441, 0.3266, 0.5843], ["Ga", 0.4745, 0.2998, 0.7505], ["Ga", 0.3784, 0.0717, 0.7865], ["O", 0.3532, 0.6659, 0.509], ["O", 0.3398, 0.3646, 0.5969], ["O", 0.9097, 0.9049, 0.4961], ["Ga", 0.6362, 0.7552, 0.6739], ["O", 0.7511, 0.5184, 0.7194], ["O", 0.6251, 0.33, 0.735], ["O", 0.2241, 0.1056, 0.7809], ["O", 0.4451, 0.5421, 0.9458], ["O", 0.4764, 0.8063, 0.5626], ["O", 0.3897, 0.9013, 0.4847], ["O", 0.5926, 0.136, 0.6748], ["O", 0.7246, 0.5717, 0.7965], ["O", 0.668, 0.4736, 0.5722], ["O", 0.442, 0.5346, 0.7226], ["Al", 0.4678, 0.399, 0.9391], ["Ga", 0.0607, 0.0847, 0.932], ["O", 0.1943, 0.1248, 0.5934], ["O", 0.7793, 0.1194, 0.9349], ["O", 0.6689, 0.9703, 0.8558], ["Al", 0.9873, 0.8569, 0.7803], ["O", 0.1761, 0.5911, 0.879], ["O", 0.2699, 0.1177, 0.6797], ["O", 0.5225, 0.4502, 0.6444], ["O", 0.5708, 0.5928, 0.4887], ["Ga", 0.2095, 0.4532, 0.6049], ["O", 0.123, 0.6576, 0.969], ["O", 0.7644, 0.723, 0.8795], ["Al", 0.9015, 0.9245, 0.6023], ["Al", 0.7245, 0.5979, 0.597], ["O", 0.3817, 0.3258, 0.9756], ["O", 0.0501, 0.9456, 0.5911], ["O", 0.9521, 0.9171, 0.7331], ["O", 0.4347, 0.9889, 0.8996], ["Ga", 0.5101, 0.45, 0.8434], ["O", 0.9291, 0.6028, 0.7575], ["Al", 0.35, 0.8729, 0.6849], ["O", 0.8251, 0.1767, 0.8446], ["O", 0.6414, 0.7757, 0.8129], ["O", 0.0636, 0.9408, 0.816], ["Ga", 0.6722, 0.6416, 0.8432], ["Al", 0.1219, 0.0815, 0.8246], ["Ga", 0.7315, 0.4248, 0.7688], ["O", 0.7668, 0.3417, 0.8948], ["O", 0.6178, 0.1804, 0.8773], ["O", 0.8552, 0.3343, 0.7803], ["O", 0.8521, 0.7888, 0.6008], ["O", 0.0681, 0.8117, 0.8938], ["Al", 0.5686, 0.6128, 0.9308], ["O", 0.7358, 0.3425, 0.6577], ["Ga", 0.7925, 0.6859, 0.7645], ["O", 0.1168, 0.7222, 0.6331], ["O", 0.8703, 0.556, 0.6002], ["O", 0.5418, 0.7547, 0.9455], ["Ga", 0.4241, 0.8366, 0.9182], ["Al", 0.2921, 0.4655, 0.8045], ["O", 0.8298, 0.0286, 0.5762], ["O", 0.2851, 0.7575, 0.9096], ["Ga", 0.1442, 0.4388, 0.8845], ["Al", 0.7112, 0.2773, 0.8502], ["Ga", 0.1638, 0.6753, 0.5353], ["Ga", 0.698, 0.231, 0.6966], ["Ga", 0.3928, 0.4517, 0.6774], ["Al", 0.947, 0.8752, 0.9191], ["Al", 0.762, 0.848, 0.8438], ["O", 0.7537, 0.1833, 0.5384], ["O", 0.6939, 0.8861, 0.5314], ["O", 0.1905, 0.5428, 0.7812], ["O", 0.2774, 0.9304, 0.7334], ["Al", 0.1574, 0.8794, 0.8555], ["O", 0.5933, 0.1476, 0.976], ["O", 0.4591, 0.7652, 0.8634], ["Al", 0.3037, 0.0524, 0.6258], ["Al", 0.8848, 0.3376, 0.6384], ["O", 0.3997, 0.3086, 0.6987], ["Al", 0.7058, 0.036, 0.5391], ["O", 0.4076, 0.3653, 0.7966], ["O", 0.3731, 0.0073, 0.5768], ["O", 0.3736, 0.4292, 0.4824], ["O", 0.0969, 0.2095, 0.9655], ["O", 0.5991, 0.0371, 0.5825], ["O", 0.9933, 0.4441, 0.5139], ["Ga", 0.3585, 0.8912, 0.541], ["Ga", 0.5278, 0.0501, 0.8573], ["O", 0.8084, 0.6203, 0.5154], ["Ga", 0.2503, 0.8043, 0.7685], ["O", 0.7074, 0.5938, 0.9524], ["Ga", 0.4836, 0.1428, 0.5706], ["Ga", 0.6662, 0.234, 0.9324], ["Ga", 0.8807, 0.8324, 0.6942], ["O", 0.1429, 0.6336, 0.4802], ["Ga", 0.2788, 0.2393, 0.5688], ["Al", 0.8699, 0.1739, 0.5789], ["O", 0.7402, 0.7794, 0.7182], ["Al", 0.3469, 0.2751, 0.8558], ["O", 0.901, 0.7633, 0.9525], ["O", 0.2535, 0.9082, 0.6417], ["O", 0.3892, 0.5548, 0.8317], ["O", 0.0981, 0.7588, 0.7656], ["Ga", 0.3225, 0.6765, 0.8593], ["Al", 0.9656, 0.2318, 0.8498], ["Al", 0.1595, 0.8472, 0.6059], ["O", 0.2327, 0.3718, 0.8424], ["O", 0.8242, 0.1552, 0.7176], ["O", 0.2308, 0.0098, 0.8571], ["O", 0.6417, 0.6894, 0.568], ["O", 0.4129, 0.1652, 0.6245], ["Al", 0.6212, 0.8364, 0.5756], ["O", 0.0266, 0.1902, 0.8015], ["O", 0.0901, 0.5781, 0.705], ["Ga", 0.928, 0.5578, 0.5446], ["O", 0.0746, 0.3833, 0.5981], ["Al", 0.7083, 0.3249, 0.5577], ["Al", 0.4957, 0.4098, 0.5911], ["O", 0.3865, 0.1986, 0.5297], ["O", 0.0235, 0.6732, 0.5601], ["O", 0.0416, 0.1224, 0.8754]]}, "structure_after_r2scan": {"lattice_angstrom": [[11.782, 0.0, 0.0], [0.0, 11.782, 0.0], [0.0, 0.0, 31.835]], "sites_fractional": [["Ga", 0.0099, 0.9818, 0.4674], ["In", 0.2857, 0.2624, 0.4724], ["Ga", 0.0346, 0.52, 0.4582], ["In", 0.2793, 0.7571, 0.4542], ["Ga", 0.5013, 0.9893, 0.4596], ["In", 0.7129, 0.215, 0.4664], ["Ga", 0.4808, 0.4957, 0.4482], ["In", 0.7805, 0.789, 0.481], ["As", 0.1246, 0.3623, 0.4201], ["As", 0.3881, 0.1278, 0.418], ["As", 0.1193, 0.8712, 0.416], ["As", 0.3862, 0.628, 0.4035], ["As", 0.6115, 0.3622, 0.4141], ["As", 0.8888, 0.1267, 0.4234], ["As", 0.6258, 0.8603, 0.4202], ["As", 0.8865, 0.6365, 0.4218], ["Ga", 0.9965, 0.2498, 0.3724], ["In", 0.2501, 0.0033, 0.3714], ["Ga", 0.9993, 0.7475, 0.3707], ["In", 0.2403, 0.4907, 0.3686], ["Ga", 0.4959, 0.2468, 0.3678], ["In", 0.7536, 0.0011, 0.374], ["Ga", 0.5113, 0.7572, 0.3673], ["In", 0.7553, 0.5043, 0.3736], ["As", 0.1151, 0.125, 0.3238], ["As", 0.385, 0.375, 0.3238], ["As", 0.1151, 0.625, 0.3238], ["As", 0.385, 0.875, 0.3238], ["As", 0.6151, 0.125, 0.3238], ["As", 0.885, 0.375, 0.3238], ["As", 0.6151, 0.625, 0.3238], ["As", 0.885, 0.875, 0.3238], ["Ga", 0.0, 0.0, 0.2776], ["In", 0.25, 0.25, 0.2776], ["Ga", 0.0, 0.5, 0.2776], ["In", 0.25, 0.75, 0.2776], ["Ga", 0.5, 0.0, 0.2776], ["In", 0.75, 0.25, 0.2776], ["Ga", 0.5, 0.5, 0.2776], ["In", 0.75, 0.75, 0.2776], ["As", 0.1151, 0.375, 0.2313], ["As", 0.385, 0.125, 0.2313], ["As", 0.1151, 0.875, 0.2313], ["As", 0.385, 0.625, 0.2313], ["As", 0.6151, 0.375, 0.2313], ["As", 0.885, 0.125, 0.2313], ["As", 0.6151, 0.875, 0.2313], ["As", 0.885, 0.625, 0.2313], ["Ga", 0.0, 0.25, 0.185], ["In", 0.25, 0.0, 0.185], ["Ga", 0.0, 0.75, 0.185], ["In", 0.25, 0.5, 0.185], ["Ga", 0.5, 0.25, 0.185], ["In", 0.75, 0.0, 0.185], ["Ga", 0.5, 0.75, 0.185], ["In", 0.75, 0.5, 0.185], ["As", 0.1151, 0.125, 0.1388], ["As", 0.385, 0.375, 0.1388], ["As", 0.1151, 0.625, 0.1388], ["As", 0.385, 0.875, 0.1388], ["As", 0.6151, 0.125, 0.1388], ["As", 0.885, 0.375, 0.1388], ["As", 0.6151, 0.625, 0.1388], ["As", 0.885, 0.875, 0.1388], ["Ga", 0.9966, 0.0005, 0.0911], ["In", 0.2445, 0.2568, 0.0928], ["Ga", 0.9979, 0.5023, 0.0928], ["In", 0.2447, 0.7526, 0.09], ["Ga", 0.5061, 0.9954, 0.0943], ["In", 0.743, 0.2582, 0.0929], ["Ga", 0.5014, 0.5007, 0.092], ["In", 0.7529, 0.7473, 0.0899], ["As", 0.1204, 0.3924, 0.044], ["As", 0.3608, 0.0965, 0.0561], ["As", 0.0942, 0.8657, 0.0418], ["As", 0.3837, 0.628, 0.0424], ["As", 0.5864, 0.3559, 0.0481], ["As", 0.8822, 0.1354, 0.0456], ["As", 0.6255, 0.8861, 0.0417], ["As", 0.8683, 0.5992, 0.0433], ["Ga", 0.9853, 0.2779, 0.0034], ["In", 0.2475, 0.9743, 0.998], ["Ga", 0.9908, 0.7154, 0.9997], ["In", 0.2433, 0.5214, 0.9891], ["Ga", 0.4437, 0.1811, 0.9962], ["In", 0.7335, 0.0435, 0.9947], ["Ga", 0.4827, 0.7795, 0.0018], ["In", 0.7263, 0.4547, 0.9979], ["Ga", 0.5634, 0.0077, 0.6396], ["O", 0.9945, 0.351, 0.8775], ["Al", 0.174, 0.6393, 0.6719], ["Ga", 0.2355, 0.2562, 0.9506], ["Al", 0.4062, 0.6729, 0.7235], ["O", 0.2557, 0.1996, 0.8953], ["O", 0.6056, 0.0739, 0.4925], ["O", 0.2144, 0.8074, 0.5567], ["Ga", 0.1746, 0.0738, 0.7238], ["Ga", 0.9241, 0.2165, 0.7547], ["Ga", 0.9461, 0.6838, 0.615], ["O", 0.2561, 0.525, 0.6507], ["Ga", 0.6817, 0.5175, 0.511], ["Al", 0.9131, 0.0924, 0.6804], ["O", 0.8962, 0.1828, 0.6363], ["O", 0.8822, 0.9572, 0.6579], ["O", 0.6599, 0.6135, 0.6491], ["O", 0.5558, 0.2803, 0.5727], ["O", 0.9088, 0.5503, 0.9123], ["O", 0.8525, 0.9174, 0.8766], ["O", 0.2092, 0.5385, 0.5553], ["O", 0.7137, 0.3703, 0.5033], ["O", 0.6242, 0.3684, 0.818], ["Ga", 0.492, 0.6625, 0.5367], ["O", 0.4606, 0.9572, 0.8071], ["O", 0.4406, 0.5234, 0.5589], ["O", 0.8727, 0.3558, 0.972], ["Al", 0.3266, 0.5184, 0.5225], ["Al", 0.0681, 0.6072, 0.757], ["O", 0.8995, 0.6865, 0.6722], ["O", 0.4747, 0.7706, 0.6903], ["O", 0.3242, 0.1147, 0.9615], ["O", 0.4072, 0.1552, 0.8327], ["Ga", 0.7705, 0.0529, 0.881], ["Al", 0.0833, 0.0658, 0.5564], ["O", 0.3963, 0.7444, 0.772], ["O", 0.272, 0.7228, 0.7018], ["Al", 0.8096, 0.6505, 0.9253], ["O", 0.2312, 0.7813, 0.8263], ["Ga", 0.6415, 0.4696, 0.6762], ["O", 0.9906, 0.1863, 0.5518], ["Al", 0.1364, 0.6908, 0.9166], ["Al", 0.0422, 0.3298, 0.5451], ["O", 0.4348, 0.1408, 0.7418], ["O", 0.5971, 0.3643, 0.9494], ["O", 0.4273, 0.9856, 0.6678], ["Al", 0.2877, 0.0533, 0.9065], ["O", 0.9458, 0.9814, 0.9527], ["Al", 0.4825, 0.8112, 0.8121], ["O", 0.6292, 0.8636, 0.6318], ["O", 0.4317, 0.3541, 0.8843], ["O", 0.1154, 0.0282, 0.5058], ["Ga", 0.9083, 0.5438, 0.7001], ["Al", 0.4112, 0.1521, 0.6824], ["O", 0.375, 0.8685, 0.9757], ["O", 0.9335, 0.408, 0.6777], ["O", 0.1791, 0.3013, 0.5256], ["O", 0.8451, 0.7948, 0.8013], ["O", 0.1757, 0.9844, 0.9349], ["O", 0.1909, 0.4085, 0.9377], ["O", 0.573, 0.5511, 0.8772], ["Ga", 0.8819, 0.4021, 0.9159], ["O", 0.0271, 0.131, 0.7154], ["O", 0.8295, 0.3242, 0.584], ["Ga", 0.4602, 0.2969, 0.7491], ["Ga", 0.3654, 0.0679, 0.786], ["O", 0.3454, 0.6639, 0.5082], ["O", 0.3295, 0.3627, 0.5958], ["O", 0.8935, 0.913, 0.4935], ["Ga", 0.6238, 0.7519, 0.6735], ["O", 0.737, 0.5153, 0.7195], ["O", 0.6112, 0.3281, 0.7341], ["O", 0.2106, 0.1, 0.7803], ["O", 0.4309, 0.5357, 0.945], ["O", 0.4696, 0.8025, 0.5621], ["O", 0.3814, 0.8991, 0.4842], ["O", 0.5805, 0.1325, 0.6746], ["O", 0.7118, 0.5681, 0.7964], ["O", 0.6532, 0.4678, 0.5715], ["O", 0.437, 0.5323, 0.719], ["Al", 0.4555, 0.3926, 0.9385], ["Ga", 0.0491, 0.0783, 0.9322], ["O", 0.1857, 0.1213, 0.5923], ["O", 0.7682, 0.115, 0.9336], ["O", 0.6574, 0.9659, 0.8548], ["Al", 0.9753, 0.8506, 0.7807], ["O", 0.1629, 0.5847, 0.8782], ["O", 0.2574, 0.1131, 0.6787], ["O", 0.5104, 0.4431, 0.6432], ["O", 0.5619, 0.5903, 0.4881], ["Ga", 0.1991, 0.4518, 0.6031], ["O", 0.1128, 0.6502, 0.9685], ["O", 0.7492, 0.7178, 0.8795], ["Al", 0.893, 0.9252, 0.6026], ["Al", 0.7093, 0.589, 0.5975], ["O", 0.3716, 0.3181, 0.975], ["O", 0.041, 0.9441, 0.5905], ["O", 0.9397, 0.9109, 0.7337], ["O", 0.4227, 0.9837, 0.8987], ["Ga", 0.4965, 0.4439, 0.8426], ["O", 0.9167, 0.6004, 0.7564], ["Al", 0.3391, 0.8696, 0.6843], ["O", 0.8124, 0.1704, 0.8433], ["O", 0.6283, 0.771, 0.8124], ["O", 0.0516, 0.935, 0.8161], ["Ga", 0.6575, 0.6371, 0.8431], ["Al", 0.1092, 0.0759, 0.8246], ["Ga", 0.719, 0.4216, 0.7688], ["O", 0.7561, 0.3355, 0.894], ["O", 0.6045, 0.1756, 0.8765], ["O", 0.8437, 0.3319, 0.7789], ["O", 0.8426, 0.7908, 0.6004], ["O", 0.0567, 0.8051, 0.8935], ["Al", 0.5554, 0.606, 0.9307], ["O", 0.7218, 0.3407, 0.6578], ["Ga", 0.7796, 0.6819, 0.7643], ["O", 0.1042, 0.7193, 0.6321], ["O", 0.8562, 0.5544, 0.5989], ["O", 0.5307, 0.7486, 0.9445], ["Ga", 0.4126, 0.8311, 0.9179], ["Al", 0.2785, 0.4603, 0.8042], ["O", 0.8205, 0.028, 0.5764], ["O", 0.273, 0.7516, 0.909], ["Ga", 0.1329, 0.432, 0.8844], ["Al", 0.6989, 0.2715, 0.8498], ["Ga", 0.1516, 0.6739, 0.5341], ["Ga", 0.685, 0.2281, 0.6963], ["Ga", 0.3798, 0.4474, 0.6751], ["Al", 0.9355, 0.8682, 0.919], ["Al", 0.7489, 0.842, 0.8439], ["O", 0.7451, 0.1803, 0.537], ["O", 0.6856, 0.883, 0.5313], ["O", 0.1785, 0.5358, 0.7792], ["O", 0.2654, 0.9257, 0.7326], ["Al", 0.1461, 0.8743, 0.8558], ["O", 0.5832, 0.1405, 0.9753], ["O", 0.4464, 0.7611, 0.8623], ["Al", 0.2941, 0.048, 0.6249], ["Al", 0.8688, 0.3359, 0.6379], ["O", 0.3849, 0.3053, 0.6976], ["Al", 0.6971, 0.0327, 0.5386], ["O", 0.3961, 0.3647, 0.7947], ["O", 0.3651, 0.0018, 0.5766], ["O", 0.3648, 0.4274, 0.4814], ["O", 0.0854, 0.2047, 0.9645], ["O", 0.5907, 0.0366, 0.5824], ["O", 0.9839, 0.442, 0.5126], ["Ga", 0.3506, 0.8861, 0.5406], ["Ga", 0.5156, 0.0459, 0.8567], ["O", 0.8, 0.6163, 0.5124], ["Ga", 0.2386, 0.8001, 0.768], ["O", 0.6941, 0.5874, 0.9523], ["Ga", 0.473, 0.1383, 0.5696], ["Ga", 0.6537, 0.228, 0.932], ["Ga", 0.8685, 0.8304, 0.6938], ["O", 0.1337, 0.6329, 0.479], ["Ga", 0.2692, 0.237, 0.5678], ["Al", 0.8597, 0.1733, 0.5779], ["O", 0.7281, 0.7749, 0.7177], ["Al", 0.3331, 0.2689, 0.8562], ["O", 0.8897, 0.7563, 0.9522], ["O", 0.2435, 0.9035, 0.6408], ["O", 0.375, 0.5494, 0.8315], ["O", 0.0867, 0.754, 0.7652], ["Ga", 0.3104, 0.6716, 0.8589], ["Al", 0.9529, 0.2259, 0.8498], ["Al", 0.149, 0.8438, 0.605], ["O", 0.2201, 0.3649, 0.8416], ["O", 0.8127, 0.1543, 0.7169], ["O", 0.2191, 0.0049, 0.8566], ["O", 0.635, 0.684, 0.5673], ["O", 0.4019, 0.1617, 0.6237], ["Al", 0.6152, 0.8306, 0.5753], ["O", 0.014, 0.185, 0.8013], ["O", 0.0769, 0.5757, 0.7037], ["Ga", 0.9163, 0.5547, 0.5433], ["O", 0.0635, 0.3839, 0.5963], ["Al", 0.696, 0.3204, 0.5561], ["Al", 0.4875, 0.4074, 0.5893], ["O", 0.3756, 0.1929, 0.5287], ["O", 0.0111, 0.6701, 0.5588], ["O", 0.0289, 0.1163, 0.8751]]}, "definitions": "The barrier for holes is the channel's valence edge less the insulator's, and that for electrons is the insulator's conduction edge less the channel's. By our own rule, the glass's valence edge passes over one filled level for every 20 anions, which in oxides usually puts it 0.2 to 0.7 eV under the highest, and with nitrogen can put it further. Its conduction edge passes over up to as many empty levels that are spread over fewer than ten atoms.", "run_times": ["r²SCAN and HSE06 on the channel's crystal in our DFT code (8 atoms): 279 s on 16 vCPUs (AMD EPYC).", "melt, quench and vibrations of the glass with PET-MAD, 6 runs (125 atoms): 2,563 to 3,198 s each on 4 vCPUs (AMD EPYC).", "r²SCAN relaxation of the glass in our DFT code, 6 runs (125 atoms): 83 to 258 s each on 16 vCPUs (AMD EPYC).", "levels of the glass in our DFT code, once with HSE06 and twice with dielectric-dependent PBE0, 6 runs (125 atoms): 264 to 330 s each on 16 vCPUs (AMD EPYC).", "melt and quench of the insulator on the channel with PET-MAD, 10 runs (270 atoms): 1,640 to 2,288 s each on 16 vCPUs (AMD EPYC).", "r²SCAN relaxation of the stack in our DFT code, 10 runs (270 atoms): 268 to 981 s each on 16 vCPUs (AMD EPYC, Intel Xeon)."]}